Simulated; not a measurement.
{"step": "CH3NC(CH3)NC* + O* → CH2NC(CH3)NC* + OH*", "face": "Co(0001)", "about": "Part of a network of reactions for the thermal atomic layer deposition of Co on itself. The slab was cut from the crystal at rev-vdW-DF2's lattice (a = 2.478, c = 4.003 Å), and is 6.0 Å thick, with its lowest 50% of atoms held. It's a magnet in rev-vdW-DF2, with up to 1.7 μB on an atom, and the learned potentials that proposed its structures take no spin. In rev-vdW-DF2's tests of this slab with Cl, CO and an adatom, a finer k-mesh than the energies' moved an energy of adsorption by up to 0.02 eV (1.2%), a wider cell (where the site was the same) by 0.01 eV (0.7%), and more held layers by 0.02 eV (0.9%), where the percentages are of those energies' mean size. r²SCAN+rVV10 makes the clean slab a stronger magnet than rev-vdW-DF2 does (1.80 μB an atom against 1.67), and can stand apart on it: counted from CH₄ and H₂, it puts a C atom 0.67 eV higher, against at most 0.13 on the pure metals without spin.", "method": "Plane-wave PAW DFT in our DFT code. rev-vdW-DF2 made the structures and vibrations, from starts that learned potentials proposed, and r²SCAN+rVV10, optB88-vdW and RPBE are single points on those structures. optB88-vdW is close kin to rev-vdW-DF2, so their agreement shows little, and RPBE has no dispersion, so it binds large fragments too weakly. A star marks what is adsorbed. Each fragment is alone in its cell on a clean face, where a film that grows is crowded and rough. Energies are electronic, with no zero-point energy unless they say so. The slab is Co64, with its lowest 32 atoms held, in a cell of 0.85 nm² by 25 Å, with a dipole correction. Its k-mesh is 2×2 shifted for structures and 3×3 shifted for energies, which are extrapolated from a Gaussian smearing of 0.2 eV. Each energy had a search for lower electronic states. rev-vdW-DF2's also tested for a magnet, and the other methods have spin only where it found one. Wavenumbers are with the slab held still, so by the reduced mass the stretch of a bond to one of its atoms is too low, by up to about half where that atom is much the lighter. Reactants and products are each at their lowest found, and apart, from runs that aren't among those timed here. Atoms count as bonded within 1.22 times the sum of their covalent radii plus 0.1 Å, and hollows of different stacking aren't told apart.", "search": "The learned potential PET-MAD began 18 scans and 40 guesses with the bonds half made, and refined the lowest, which it also tried at 24 other places. Another learned potential climbed from 32 copies of the lowest tops. DFT tried 4 of the lowest paths, and a lower one may exist. Moves between sites and conformers are taken to be faster than the step. One calculator jumped between all these structures, which is the likely cause of any warning on its trajectory's energy.", "known_errors": ["Against 15 barriers of small molecules on Ru, Rh, Ir and NiAl, derived from measurements (three are those of functionals that match molecular beams, one of them RPBE), the mean absolute error was 0.41 eV (46% of the mean size) in rev-vdW-DF2, 0.50 (55%) in r²SCAN+rVV10, 0.35 (39%) in optB88-vdW and 0.16 (18%) in RPBE. On average rev-vdW-DF2 put the 7 from the gas 0.56 eV (77%) too low, the 5 splittings on the surface 0.29 eV (31%) too low and the 3 recombinations 0.28 eV (22%) too high. In rev-vdW-DF2, 29 differences between them of over 0.2 eV (0.87 on average) were 58% off, and 86% had the right sign. So rev-vdW-DF2 missed our pass mark (0.2 eV and 25%, with differences under 50% off and 85% right in sign). RPBE met it. Trends between faces are barely tested. No measured case had a halogen, a precursor or a large ligand, or was on Mo or a silicide.", "A random 162 steps were searched again on PET-MAD alone, about three times as hard and from another seed. In rev-vdW-DF2 its top was over 0.1 eV lower (about 14% of a typical barrier) in 24, and that much higher in 11. Only 10 of the lower ones were converged saddles that lead to the products, and those were at most 0.5 eV lower.", "As a test of the program alone, VASP made r²SCAN+rVV10 single points on the same structures for 1099 steps of smaller fragments without spin. Its barriers differed from our DFT code's by a mean 0.004 eV (0.6% of their mean size), and by at most 0.03."], "outcome": "The top is a saddle that was converged on DFT's forces, with a negative curvature along its mode. DFT relaxations from its two sides gave the structures before and after it. Those could stop at 0.05 eV/Å, so either may be a shelf and no true minimum.", "top_above_the_reactants_eV": {"rev-vdW-DF2": 1.32, "r²SCAN+rVV10": 1.15, "optB88-vdW": 1.43, "RPBE": 1.5, "range": "0.35 eV, 26% of their mean size (0.28 eV without RPBE)"}, "reaction_energy_eV": {"rev-vdW-DF2": 0.32, "r²SCAN+rVV10": -0.11, "optB88-vdW": 0.46, "RPBE": 0.67, "range": "0.78 eV, 200% of their mean size (0.57 eV without RPBE)", "signs": "differ"}, "rates": {"about": "By transition-state theory, at kT/h over the highest in free energy of the top and the two sides, with no tunnelling, diffusion or count of equivalent paths. Where two fragments meet, a constant is per site, and is to be multiplied by both coverages. The adsorbate's atoms vibrate harmonically on a rigid slab, with imaginary modes and those under 50 cm⁻¹ raised to that, which understates the entropy of what is loosely bound.", "°C": [200, 300, 400], "forward": {"rev-vdW-DF2_zero_point_change_to_the_top_eV": -0.15, "rev-vdW-DF2_prefactor_over_the_top_at_300_°C_per_s": "1.1e+12", "log10_rate_constant_per_s": {"rev-vdW-DF2": [-0.4, 1.7, 3.3], "r²SCAN+rVV10": [1.4, 3.3, 4.6], "optB88-vdW": [-1.7, 0.7, 2.4], "RPBE": [-2.4, 0.2, 1.9], "range": [3.8, 3.1, 2.7], "range_without_RPBE": [3.1, 2.6, 2.2]}}, "backward": {"rev-vdW-DF2_zero_point_change_to_the_top_eV": -0.08, "rev-vdW-DF2_prefactor_over_the_top_at_300_°C_per_s": "6.1e+12", "log10_rate_constant_per_s": {"rev-vdW-DF2": [3.0, 4.7, 5.9], "r²SCAN+rVV10": [0.2, 2.4, 4.0], "optB88-vdW": [3.2, 4.9, 6.1], "RPBE": [4.8, 6.2, 7.1], "range": [4.6, 3.8, 3.1], "range_without_RPBE": [3.0, 2.5, 2.1]}}}, "in_rev-vdW-DF2": {"apart": {"CH3NC(CH3)NC*": "C to 3 Co; N to 1 Co", "O*": "O to 3 Co", "CH2NC(CH3)NC*": "C to 3 Co; N to 2 Co; C to 2 Co", "OH*": "O to 3 Co"}, "along_the_path": {"before": {"eV_against_the_top_on_the_structures_mesh": -1.26, "parting_C9–H10_Å": 1.1, "forming_H10–O13_Å": 2.58, "bonded": "C to 3 Co; N to 1 Co; O to 3 Co"}, "top": {"eV_against_the_top_on_the_structures_mesh": 0.0, "parting_C9–H10_Å": 1.47, "forming_H10–O13_Å": 1.19, "bonded": "C to 3 Co; N to 1 Co; C to 1 Co; O to 3 Co"}, "after": {"eV_against_the_top_on_the_structures_mesh": -0.75, "parting_C9–H10_Å": 3.11, "forming_H10–O13_Å": 0.97, "bonded": "C to 3 Co; N to 1 Co; C to 2 Co; O to 3 Co"}}, "at_the_top": {"bonds_to_the_slab_Å": {"C1–Co(s)": [1.85, 1.87, 2.01], "N8–Co(s)": [1.91], "C9–Co(s)": [2.32], "O13–Co(s)": [1.89, 1.89, 2.16]}, "own_bonds_Å": {"C1–N2": 1.31, "N2–C3": 1.34, "C3–C4": 1.49, "C3–N8": 1.34, "N8–C9": 1.42, "H10–O13": 1.19}, "bader_charge_e": -1.51, "bader_charges_e": {"C1": 0.11, "N2": -1.16, "C3": 0.99, "C4": 0.03, "N8": -1.1, "C9": 0.09, "O13": -1.02}, "work_function_eV": {"clean": 5.21, "with_it": 4.38}, "d_band_centre_of_the_bonded_atoms_when_clean_eV": -1.39, "moment_of_the_cell_μB": {"clean": 106.89, "with_it": 105.14}, "largest_move_of_a_slab_atom_Å": 0.25, "wavenumbers_cm-1": "1324i 61 115 144 158 206 233 286 296 325 346 374 403 440 519 525 570 617 675 839 972 997 1010 1093 1139 1146 1316 1336 1367 1390 1420 1433 1441 1507 2872 2923 2943 2997 3060", "structure_Å": "C1 0.00 0.00 1.27; N2 -0.12 0.04 2.57; C3 -1.29 -0.47 3.00; C4 -1.64 -0.42 4.45; H5 -2.41 0.35 4.65; H6 -2.03 -1.38 4.80; H7 -0.74 -0.16 5.03; N8 -2.09 -0.99 2.06; C9 -3.43 -1.41 2.32; H10 -4.56 -0.61 1.83; H11 -3.55 -2.51 2.27; H12 -3.81 -1.07 3.30; O13 -5.47 -0.01 1.36; Co(s) -1.49 -0.87 0.25; Co(s) 1.03 -0.89 0.00; Co(s) -0.25 1.35 0.00; Co(s) -3.95 -0.91 0.11; Co(s) -5.21 1.35 0.07; Co(s) -6.51 -0.90 0.05"}}, "run_times": ["a search for a fragment's poses with the learned potential PET-MAD (76 atoms): 759 s on 16 vCPUs (Intel Xeon).", "a search for a step's saddles with the learned potential PET-MAD (77 atoms): 1,421 s on 16 vCPUs (AMD EPYC).", "rev-vdW-DF2 search for a saddle and its ends in our DFT code, with the learned potential PET-MAD choosing the steps, 2 runs (77 atoms): 970 to 5,171 s each on 16 vCPUs (AMD EPYC, Intel Xeon).", "rev-vdW-DF2 relaxation of a slab in our DFT code (64 atoms): 82 s on 16 vCPUs (Intel Xeon).", "rev-vdW-DF2 single point on a slab in our DFT code, with a search for lower electronic states, 3 runs (64 to 77 atoms): 125 to 431 s each on 16 vCPUs (AMD EPYC, Intel Xeon).", "r²SCAN+rVV10 single point on a slab in our DFT code, with a search for lower electronic states, 2 runs (64 to 77 atoms): 294 to 301 s each on 16 vCPUs (AMD EPYC).", "optB88-vdW single point on a slab in our DFT code, with a search for lower electronic states, 2 runs (64 to 77 atoms): 136 to 365 s each on 16 vCPUs (AMD EPYC, Intel Xeon).", "RPBE single point on a slab in our DFT code, with a search for lower electronic states, 2 runs (64 to 77 atoms): 103 to 174 s each on 16 vCPUs (AMD EPYC).", "searches for saddles and their ends with a learned potential, and not DFT (77 atoms): 9 s on one shared H100.", "rev-vdW-DF2 force constants of an adsorbate by finite differences in our DFT code, 3 runs (77 atoms): 494 to 1,459 s each on 16 vCPUs (AMD EPYC, Intel Xeon)."]}